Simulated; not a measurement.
{"formula": "Ag3CrO4F", "space_group": "P-43m", "property": "Seebeck coefficient against doping and temperature", "of": {"carriers": "holes"}, "method": {"name": "Boltzmann equation at a constant relaxation time, on HSE06's bands with spin–orbit coupling, as our own script fitted them to its levels and r²SCAN's", "program": "The DFT code and BoltzTraP2 26.3.1", "known_error": "In our only tests with gaps over 1 eV in r²SCAN, on three oxides and TiCoSb, whose gaps reach 2.2 eV, it fell short of all 14 measured coefficients, typically by a third."}, "notes": ["BoltzTraP2 interpolated the bands from 52 k-points that symmetry leaves distinct, and misses further points near the edges by about 1 meV.", "Each mass is that of one parabolic band with as many holes and the same conductivity or Seebeck coefficient.", "While one sign of carrier conducts, the coefficient depends on how the relaxation time changes with energy, and not on its length. The second set of values has scattering in proportion to the density of states, which in doped crystals missed measurements by more, nearly always falling short, and sometimes had the wrong sign.", "Doping only moves the Fermi level in the static crystal's bands, which is crude at 10²¹ per cm³. Phonon drag and polarons are left out, and whether the crystal can be so doped or so heated isn't calculated.", "The remaining notes are on the crystal's structure and ground state.", "The gap in r²SCAN is typically 20 to 30% too narrow, by our tests."], "caution": "Some of these results are doubtful; see the notes after them.", "structure": {"cell": {"a": 5.033}, "sites": [["Ag", "3c", 0, 0.5, 0.5], ["Cr", "1a", 0, 0, 0], ["O", "4e", 0.1896, 0.1896, 0.1896], ["F", "1b", 0.5, 0.5, 0.5]], "relaxed_in": "r²SCAN", "starting_structure": "a calculated one, made by putting other elements into a structure from the Materials Project or the Crystallography Open Database and relaxing it with the learned potential PET-OMat"}, "values": {"net_doping_per_cm3": [1e+18, 1e+19, 1e+20, 1e+21], "seebeck_coefficient_microvolt_per_K": {"300 K": [628, 430, 237, 83], "600 K": [718, 520, 323, 142], "900 K": [766, 568, 370, 180]}, "seebeck_coefficient_with_scattering_by_density_of_states_microvolt_per_K": {"300 K": [573, 376, 187, 44], "600 K": [660, 462, 266, 88], "900 K": [709, 511, 313, 124]}, "conductivity_over_relaxation_time_1e18_per_ohm_m_s": {"300 K": [0.021, 0.21, 2.1, 18], "600 K": [0.018, 0.18, 1.8, 16], "900 K": [0.015, 0.15, 1.5, 14]}, "fermi_level_below_the_valence_band_top_eV": {"300 K": [-0.13, -0.07, 0.0, 0.11], "600 K": [-0.31, -0.19, -0.07, 0.09], "900 K": [-0.52, -0.34, -0.16, 0.05]}, "conductivity_mass_in_electron_masses": {"300 K": [1.3, 1.3, 1.4, 1.5], "600 K": [1.5, 1.5, 1.6, 1.7], "900 K": [1.8, 1.8, 1.9, 2.1]}, "seebeck_mass_in_electron_masses": {"300 K": [2.8, 2.8, 2.8, 2.9], "600 K": [2.8, 2.8, 2.8, 2.8], "900 K": [2.8, 2.8, 2.8, 2.7]}, "highest_power_factor_over_relaxation_time_1e10_W_per_m_K2_s": {"300 K": 15, "600 K": 33, "900 K": 44}, "doping_at_that_power_factor_per_cm3": {"300 K": 4e+20, "600 K": 8e+20, "900 K": 1e+21}, "seebeck_coefficient_at_that_power_factor_microvolt_per_K": {"300 K": 138, "600 K": 161, "900 K": 180}, "gap_of_these_bands_eV": 2.45}, "ground_state": {"method": "r²SCAN", "program": "dft", "energy_above_hull_meV_per_atom": 12, "magnetic_order": "none"}, "notes_on_the_results": {"notes": ["The bands are r²SCAN's, corrected by a fit to HSE06's own levels at 40 k-points. Near the edges the fit misses a point that is left out of it by about 1 meV, on average.", "The bands have a gap of 2.45 eV, against a gap of 1.43 eV in r²SCAN with spin–orbit coupling.", "Within 0.3 eV of their top, the valence bands have maxima at M (3 valleys). Valleys with a barrier of under 15 meV between them count as one.", "The highest power factor is sought among the dopings of 10¹⁷ to 10²¹ per cm³ that give the coefficient the carriers' own sign, and leave the Fermi level within 0.5 eV of the gap. At 900 K it is still rising at one of those limits."]}, "run_times": {"this_property": ["r²SCAN+SOC single point with band energies, 2 runs (9 atoms, 5×5×5 k-mesh): 10 s (bands at 28 k-points) and 12 s (bands at 70 k-points) on 16 vCPUs (AMD EPYC).", "r²SCAN+SOC single point with band energies (9 atoms, 5×5×5 k-mesh, bands at 6 k-points): 9 s on 4 vCPUs (AMD EPYC).", "Gaussian-process model of a hybrid's correction to the bands, 3 runs: 1 to 2 s each on 4 vCPUs (Intel Xeon), summing to 5 s.", "HSE06+SOC single point with band energies, 2 runs (9 atoms, 32 k-points, light settings): 50 s (bands at 15 k-points) and 63 s (bands at 19 k-points) on 16 vCPUs (AMD EPYC).", "BoltzTraP2, band interpolation and Boltzmann transport (9 atoms, 18 bands, 52 irreducible k-points): 7 s on 4 vCPUs (Intel Xeon).", "BoltzTraP2, band interpolation and search for valleys (9 atoms, 18 bands, 52 irreducible k-points): 3 s on 4 vCPUs (Intel Xeon).", "Together these used 38 vCPU-minutes."]}}